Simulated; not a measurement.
{"formula": "TlCo2PaO6", "space_group": "Cmcm", "property": "magnetic ground state among collinear orders", "method": {"name": "r²SCAN+U (U = 2.3 eV on Co)", "program": "dft", "known_error": "On oxides and halides with a U in our tests, it told rightly whether a magnet has a net moment or is an antiferromagnet in 158 of 184, missed measured ordered moments by 0.3 μB on average, and gave an order to 10 of 11 that really have none."}, "notes": ["The moments are spins alone, and a site's is that within a sphere whose radius is about 0.4 of its atom's shortest bond.", "A label such as O1 counts that element's sites, in the structure's order.", "The values with spin–orbit coupling rest on a further run, with no atom moved and the spins started along c. All the others leave it out.", "Few compounds of Pa have been made, so a missing competing phase is likelier than usual.", "In our tests on oxides, the gap in r²SCAN with a U missed measured ones by 0.5 eV on average, and was about as often too wide as too narrow.", "With spin–orbit coupling a gap in r²SCAN+U is usually too narrow, so it needn't be nearer the real one than the gap without."], "caution": "Some of these results are doubtful; see the notes after them.", "values": {"magnetic_order": "antiferromagnetic", "kind_of_order_is_decided_in_this_method": true, "net_moment_μB_per_formula_unit": 0.0, "site_moments_μB": {"Co": [2.76, -2.76], "O1": [0.23, -0.23], "O2": [0.22, -0.22], "O3": [0.22, -0.22]}, "with_spin_orbit": {"sizes_of_spin_moments_μB": {"Co": 2.76, "O": 0.23}}, "without_it_on_the_same_k_points": {"sizes_of_spin_moments_μB": {"Co": 2.76, "O": 0.23}}, "list_of_orders": [{"order": "the ground state's order (spins opposed in none of the Co–Co pairs at 2.80 Å, all at 4.41 Å and half at 5.01 Å)", "energy_meV_per_magnetic_atom": -13.1}, {"order": "spins opposed in none of the Co–Co pairs at 2.80 Å, all at 4.41 Å and all at 5.01 Å", "energy_meV_per_magnetic_atom": -10.1}, {"order": "spins opposed in none of the Co–Co pairs at 2.80 Å, all at 4.41 Å and none at 5.01 Å", "energy_meV_per_magnetic_atom": -9.9}, {"order": "spins opposed in none of the Co–Co pairs at 2.80 Å, half at 4.41 Å and half at 5.01 Å", "energy_meV_per_magnetic_atom": -9.8}, {"order": "parallel spins", "energy_meV_per_magnetic_atom": 0}, {"order": "spins opposed in all of the Co–Co pairs at 2.80 Å, all at 4.41 Å and none at 5.01 Å", "energy_meV_per_magnetic_atom": 16.2}]}, "structure": {"cell": {"a": 8.289, "b": 12.104, "c": 6.965}, "sites": [["Tl", "4c", 0, 0.1345, 0.25], ["Co", "8g", 0.169, 0.3883, 0.25], ["Pa", "4c", 0, 0.6585, 0.25], ["O", "8f", 0, 0.3486, 0.0663], ["O", "8g", 0.1815, 0.784, 0.25], ["O", "8g", 0.1914, 0.5349, 0.25]], "relaxed_in": "r²SCAN+U (U = 2.3 eV on Co)", "starting_structure": "a calculated one from the Alexandria database"}, "ground_state": {"method": "r²SCAN+U", "program": "dft", "energy_above_hull_meV_per_atom": 190}, "notes_on_the_results": {"notes": ["By their coarse meshes of k-points, the list's energies can be several meV off.", "The crystal's relaxation began in space group C2/c with 20 atoms in the primitive cell, and ended within 0.03 Å of the higher symmetry of space group Cmcm.", "Spins are parallel out to 2.80 Å, and opposed in all of the Co–Co pairs at 4.41 Å and in half at 5.01 Å.", "This is the lowest state found from 16 collinear starts. The list's distances and energies, per Co, are from rougher runs with fewer k-points, on the structure relaxed from parallel spins. With the two compared states relaxed and with the full k-points, this state lies 13.1 meV per Co below parallel spins. The list leaves out further states, from −8.7 up.", "The electrons with a U may settle in several states, and this is the lowest that a search found in this cell.", "The ground state's band edges weren't searched for again with spin–orbit coupling, so its gap with that may be too wide."]}}